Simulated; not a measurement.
{"formula": "K3PuNb2O9", "space_group": "P-3m1", "property": "magnetic ground state among collinear orders", "method": {"name": "r²SCAN", "program": "dft", "known_error": "On compounds of Ce, Yb and the actinides in our tests, it told rightly whether a magnet has a net moment or is an antiferromagnet in 29 of 41, and gave moments to 30 of 43 that have no magnetic order."}, "notes": ["The moments are spins alone, and a site's is that within a sphere whose radius is about 0.4 of its atom's shortest bond.", "The values with spin–orbit coupling rest on a further run, with no atom moved and the spins started along c. All the others leave it out. A small change in an actinide's spin doesn't show that the coupling matters little.", "A partly filled 5f shell has several states in r²SCAN, and a calculation can end in one that is up to 0.1 eV per atom above the lowest, with another gap and another ranking of the magnetic orders.", "The moments on plutonium are the spins alone, without the orbital moment, which opposes the spin and is usually as large or larger. The real moments on plutonium, and their order, may be quite different, or they may vanish.", "r²SCAN puts the filled 5f levels of plutonium too high and the empty ones too low, so the real gap may be much wider than r²SCAN's, as it was by 1.5 to 2 eV in our tests of three dioxides.", "The nearest spins form triangles, whose three spins can't all be opposed. So a non-collinear order, which this search leaves out, may be lower."], "caution": "Some of these results are doubtful; see the notes after them.", "structure": {"cell": {"a": 5.769, "c": 7.087}, "sites": [["K", "1a", 0, 0, 0], ["K", "2d", "1/3", "2/3", 0.3313], ["Pu", "1b", 0, 0, 0.5], ["Nb", "2d", "1/3", "2/3", 0.8412], ["O", "3e", 0.5, 0, 0], ["O", "6i", 0.1726, 0.8274, 0.6764]], "relaxed_in": "r²SCAN", "starting_structure": "a calculated one from the Alexandria database"}, "values": {"magnetic_order": "antiferromagnetic", "kind_of_order_is_decided_in_this_method": true, "net_moment_μB_per_formula_unit": 0.0, "site_moments_μB": {"Pu": [2.67, -2.67]}, "with_spin_orbit": {"sizes_of_spin_moments_μB": {"Pu": 2.48}}, "without_it_on_the_same_k_points": {"sizes_of_spin_moments_μB": {"Pu": 2.67}}, "list_of_orders_from_another_structure_or_filling": [{"order": "the ground state's order (spins opposed in 2/3 of the Pu–Pu pairs at 5.77 Å and none at 7.09 Å)", "energy_meV_per_magnetic_atom": -102}, {"order": "spins opposed in 2/3 of the Pu–Pu pairs at 5.77 Å and all at 7.09 Å", "energy_meV_per_magnetic_atom": -101}, {"order": "spins opposed in none of the Pu–Pu pairs at 5.77 Å and all at 7.09 Å", "energy_meV_per_magnetic_atom": -0.5}, {"order": "parallel spins", "energy_meV_per_magnetic_atom": 0}]}, "ground_state": {"method": "r²SCAN", "program": "dft", "energy_above_hull_meV_per_atom": 29}, "notes_on_the_results": {"notes": ["By their coarse meshes of k-points, the list's energies can be several meV off.", "The runs in the list of orders had another structure, spin state or filling of the orbitals than the ground state, so their energies don't measure the coupling of its spins.", "Spins are opposed in 2/3 of the Pu–Pu pairs at 5.77 Å and in none at 7.09 Å. The spins form alternating (100) layers, 5.0 Å apart.", "This is the lowest state found from 21 collinear starts. The list's distances and energies, per Pu, are from rougher runs with fewer k-points, on one structure close to the final one. With the two compared states relaxed and with the full k-points, this state lies 1.8 meV per Pu below parallel spins.", "Parallel spins gain 291 meV per Pu on leaving the crystal's symmetry, under which the electrons share a degenerate level's orbitals equally. That comes from filling some of those orbitals rather than others, together with the distortion, and mostly from the filling if the atoms hardly move. The comparison of the orders allows for it.", "Spin–orbit coupling, which the search of orders leaves out, splits an f shell's levels by itself, so the real crystal may gain nothing by distorting.", "A distortion to a lower symmetry shifts atoms by up to 0.01 Å, which is averaged out in the structure that is given."]}}